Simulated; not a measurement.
{"material": "amorphous As₁₇Ge₁₄Se₅₇Te₁₂", "nominal_atomic_percent": {"As": 17.0, "Ge": 14.0, "Se": 57.0, "Te": 12.0}, "how_its_cells_were_made": "A learned potential (a NEP) cooled 6 melts of about 100 atoms (starting temperature 1200 K) at 0.7 K/ps, under 0.3 GPa, and another, PET-MAD, annealed them. VASP, in r²SCAN+rVV10 without spin, then relaxed each glass's atoms and volume at 0 K. The melts were cooled under a load, which was chosen to bring six trial glasses near their measured densities. So fast a quench leaves more disorder than a real glass has, and the composition may really crystallise or unmix.", "cell": "Number 2 of 6. One cell's values scatter about the glass's.", "atoms_in_the_cell": {"As": 18, "Ge": 14, "Se": 58, "Te": 12}, "structure": {"method": "A learned potential's quench, last relaxed in r²SCAN+rVV10 by our DFT code.", "cubic_cell_side_angstrom": 14.552, "positions_angstrom": {"As": [[5.64, 8.7, 8.71], [9.56, 2.57, 1.95], [9.14, 1.01, 12.73], [11.17, 3.54, 8.14], [3.35, 10.71, 5.95], [5.62, 1.55, 13.1], [13.64, 4.35, 12.85], [8.92, 9.11, 7.17], [8.26, 7.67, 3.94], [1.61, 1.34, 9.14], [4.89, 3.63, 9.2], [13.71, 5.28, 6.6], [11.47, 11.15, 2.02], [12.25, 11.79, 11.14], [0.65, 9.57, 1.52], [4.76, 9.04, 1.49], [8.05, 7.95, 0.35], [5.71, 13.91, 4.27]], "Ge": [[12.76, 13.79, 3.36], [13.47, 2.7, 4.42], [12.74, 6.94, 0.15], [2.58, 3.33, 4.27], [8.43, 2.94, 9.39], [1.03, 8.04, 4.73], [8.05, 1.4, 4.9], [6.59, 10.55, 4.16], [3.7, 1.88, 1.33], [3.12, 5.62, 6.98], [4.14, 11.79, 9.34], [2.77, 6.71, 10.38], [1.9, 13.61, 11.28], [13.44, 0.88, 11.79]], "Se": [[10.5, 3.24, 10.49], [14.17, 5.07, 0.52], [5.82, 1.31, 5.71], [2.39, 2.99, 14.24], [11.13, 9.57, 8.03], [0.51, 4.33, 3.68], [6.72, 6.14, 1.22], [0.88, 13.58, 9.15], [11.81, 5.98, 12.71], [7.79, 14.48, 3.07], [4.76, 7.97, 10.84], [3.42, 11.85, 11.62], [4.7, 0.03, 0.24], [1.61, 6.83, 8.33], [13.67, 9.09, 14.21], [10.46, 4.4, 0.94], [7.92, 7.78, 8.95], [14.39, 13.73, 5.1], [12.45, 2.27, 13.45], [5.55, 3.03, 2.23], [13.45, 12.51, 1.51], [12.63, 1.48, 2.57], [1.07, 7.55, 11.89], [12.46, 9.34, 3.29], [13.81, 1.15, 6.22], [3.2, 4.39, 10.79], [7.08, 14.51, 12.01], [4.84, 11.18, 2.69], [6.73, 3.91, 10.73], [12.26, 5.67, 8.5], [14.25, 2.42, 10.15], [2.52, 1.16, 3.3], [6.29, 8.41, 5.18], [3.07, 1.12, 11.07], [2.51, 3.32, 6.65], [1.09, 7.41, 2.44], [9.54, 0.59, 6.63], [1.14, 10.43, 4.96], [14.08, 10.86, 9.77], [11.94, 14.1, 10.48], [8.92, 4.24, 7.48], [9.8, 7.37, 5.77], [8.66, 3.52, 3.96], [4.3, 4.7, 3.35], [10.02, 10.42, 13.63], [5.35, 5.56, 7.78], [6.31, 10.87, 9.53], [0.31, 13.89, 13.0], [2.7, 10.26, 8.25], [13.64, 7.61, 6.01], [4.51, 13.81, 8.11], [6.68, 12.21, 5.8], [8.6, 9.91, 3.03], [3.17, 7.0, 5.07], [10.8, 12.59, 3.87], [10.0, 14.05, 14.44], [11.92, 4.31, 5.23], [6.26, 9.52, 14.21]], "Te": [[8.35, 12.12, 0.06], [13.72, 8.4, 10.36], [11.32, 7.2, 2.34], [8.07, 0.43, 8.69], [3.03, 13.37, 6.1], [7.75, 2.82, 14.21], [8.47, 6.82, 12.61], [9.07, 9.35, 11.48], [5.37, 5.74, 13.58], [2.81, 5.53, 14.46], [2.78, 9.55, 14.42], [10.29, 11.62, 9.32]]}}, "density": {"method": "The volume that VASP's r²SCAN+rVV10 gave after the learned potential's quench.", "known_error": "It was about 4% under the measured density in 32 chalcogenide glasses and films.", "g_per_cm3": 4.57}, "thermal_conductivity": {"method": "Calculated by the harmonic theory of Allen and Feldman, in r²SCAN+rVV10 without spin, by our plane-wave PAW DFT code. That relaxed the cell's atoms again at its volume, to 0.003 eV/Å, and found its force constants by perturbation theory, at 300 eV and Γ. They were interpolated to 4×4×4 wavevectors, with the long-ranged forces of the Born charges. A mode's diffusivity sums its couplings to the others by the heat flux, and we gave that sum's delta function a Gaussian's standard deviation of 0.35 meV, which is four spacings of the lower half of the modes. The modes have Bose–Einstein statistics, and the structure is frozen at every temperature. Anharmonicity, the long free paths of sound waves, any electrons' heat and a film's interfaces are left out.", "known_error": "It usually reads low, and it failed its check on changes. For about 35 chalcogenide glasses and films at room temperature, it gave a median of about 0.75 of the measured value, and 0.6 to 1.15 for eight in ten. Most bulk selenides read about 0.7, as did Ge₂Sb₂Te₅, the best-measured film, while one laboratory's films and two Te-rich glasses mostly read high. It followed the changes among bulk Ge–Ga–Se glasses, but among like tellurides it did worse than assuming none. Other temperatures are unchecked, and many such glasses soften or crystallise below 600 K.", "at_300_k_w_per_m_k": 0.143, "along_x_y_and_z_at_300_k_w_per_m_k": [0.152, 0.151, 0.125], "by_temperature_w_per_m_k": {"100 K": 0.13, "150 K": 0.137, "200 K": 0.14, "250 K": 0.142, "300 K": 0.143, "400 K": 0.144, "500 K": 0.144, "600 K": 0.145}}, "dielectric_response": {"method": "Perturbation theory in r²SCAN+rVV10 by our DFT code, on one shifted k-point, with the ions' part from the harmonic modes at Γ. One soft mode can dominate that part in a cell.", "known_error": "These weren't checked against measurements, and defect levels in a quenched cell's gap can inflate them. In 99 chalcogenide cells the electronic constant was a median 6% above that of a method in VASP, and the static one 9%.", "electronic_dielectric_constant": 8.36, "static_dielectric_constant": 11.8, "mean_born_charges_e": {"As": 1.85, "Ge": 2.48, "Se": -1.22, "Te": 0.21}}, "run_times": ["r²SCAN+rVV10 relaxation, perturbation theory with a field and Allen–Feldman sums in our DFT code (102 atoms): 1,323 s on 16 vCPUs (AMD EPYC)."]}